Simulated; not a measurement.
{"formula": "CaCo6As4", "space_group": "P-6m2", "property": "a calculation that gave no result", "of": {"calculation": "magnetocrystalline anisotropy", "settings": {"functional": "r2SCAN", "self-consistent": false}}, "method": {"name": "magnetocrystalline anisotropy, for the crystal as relaxed in r²SCAN", "program": "dft"}, "notes": ["The remaining notes are on the crystal's structure and ground state.", "r²SCAN puts the magnetic metals Cr, Fe and Co too low in energy beside many of their compounds, so one that has been made can seem unstable, most of all where that element is among its competing phases.", "A non-collinear magnetic order, of which none was calculated, may be lower.", "r²SCAN can give a metal moments that are too large, or that the real one lacks, and can choose the wrong order."], "caution": "The crystal's structure or ground state is in some doubt; see the notes after the results.", "structure": {"cell": {"a": 6.801, "c": 3.649}, "sites": [["Ca", "1a", 0, 0, 0], ["Co", "3j", 0.537, 0.463, 0], ["Co", "3k", 0.2058, 0.7942, 0.5], ["As", "1c", "1/3", "2/3", 0], ["As", "3k", 0.8143, 0.1857, 0.5]], "relaxed_in": "r²SCAN", "starting_structure": "a calculated one from the Open Quantum Materials Database"}, "ground_state": {"method": "r²SCAN", "program": "dft", "energy_above_hull_meV_per_atom": 57, "magnetic_order": "antiferromagnetic"}, "notes_on_the_results": {"notes": ["The anisotropy is not settled, since the spins' response to spin–orbit coupling comes out unstable. An unstable response may be the method's fault, or the calculated collinear order may be no minimum.", "The remaining notes are on the crystal's structure and ground state.", "In its magnetic order, a distortion shifts atoms by up to 0.01 Å, which is averaged out in the structure that is given."]}, "run_times": {"this_calculation": ["r²SCAN single point with force-theorem magnetic anisotropy, stopped by an error, 3 runs (22 atoms, 162 k-points, spin-polarised): 3.8 to 5.7 min each on 16 vCPUs (AMD EPYC), summing to 14 min."]}}